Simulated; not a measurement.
{"formula": "CdTe", "space_group": "F-43m", "property": "relaxed structure and ground state", "method": {"name": "r²SCAN+rVV10", "program": "dft", "spin_orbit_shift_from": {"band gap": "r²SCAN+rVV10+SOC", "formation energy": "r²SCAN+rVV10+SOC"}, "in_general": "The crystal is relaxed with density functional theory in a plane-wave PAW code, using r²SCAN+rVV10, with spin. That is r²SCAN, a meta-GGA functional, with the nonlocal rVV10 term for dispersion forces. DFT starts from a learned potential's guess (PET-MAD or PET-OMat) where that lies near the starting structure, and from the starting structure too where the guess goes far. A few collinear magnetic orders are tried wherever a moment survives, and the relaxation keeps the starting symmetry unless such an order lowers it. All this is at 0 K, for perfectly ordered crystals, without zero-point energy, spin–orbit coupling or a Hubbard U."}, "values": {"volume_Å3_per_atom": 34.65, "density_g_per_cm3": 5.75, "formation_energy_eV_per_atom": -0.517, "cohesive_energy_eV_per_atom": 2.43, "band_gap_eV": 1.17, "least_direct_gap_eV": 1.17, "formation_energy_with_spin_orbit_eV_per_atom": -0.509, "band_gap_with_spin_orbit_eV": 0.91, "magnetic_order": "none"}, "structure": {"cell": {"a": 6.52}, "sites": [["Cd", "4a", 0, 0, 0], ["Te", "4c", 0.25, 0.25, 0.25]], "relaxed_in": "r²SCAN+rVV10", "starting_structure": "a measured one from the Crystallography Open Database", "before_relaxation": {"space_group": "F-43m", "cell": {"a": 6.48}, "sites": [["Cd", "4a", 0, 0, 0], ["Te", "4c", 0.25, 0.25, 0.25]]}}, "measured": ["Measured at an unlisted temperature: a = 6.480 Å (Wyckoff, Crystal Structures, volume 1, 1963; COD 9008840). The relaxed volume is 1.9% larger."], "notes_on_the_results": {"notes": ["Relaxed CdTe: space group F-43m, 2 atoms in the primitive cell, 34.65 Å³ per atom, 5.75 g/cm³", "Neighbours: Cd has 4 Te at 2.82 Å [CdTe₄ tetrahedron]. Te has 4 Cd at 2.82 Å.", "Formation energy: −0.517 eV per atom, from hcp Cd (space group P6_3/mmc) and trigonal Te (space group P3_121).", "Magnetism: no moments survive from a start with parallel spins.", "Band gap (r²SCAN+rVV10): 1.17 eV, direct, at Γ.", "Band gap in r²SCAN+rVV10, with spin–orbit coupling: 0.91 eV, against 1.17 eV without it. With it the gap is direct, or nearly so.", "In r²SCAN+rVV10 the coupling raises the formation energy by 0.008 eV per atom, to −0.509."]}, "run_times": {"this_calculation": ["r²SCAN+rVV10 single point, 3 runs (2 atoms): from 3 s (8×8×8 k-mesh) to 13 s (5×5×5 k-mesh) on 4 vCPUs (Intel Xeon), summing to 22 s.", "r²SCAN+rVV10 relaxation (2 atoms, 5×5×5 k-mesh, 5 steps): 12 s on 4 vCPUs (Intel Xeon).", "r²SCAN+rVV10 single point with band energies, 2 runs (2 atoms, 5×5×5 k-mesh): 2 s (bands at 2 k-points) and 4 s (bands at 47 k-points) on 4 vCPUs (Intel Xeon).", "r²SCAN+rVV10+SOC single point with band energies, 2 runs (2 atoms, 5×5×5 k-mesh): 14 s (with a search for the band edges over many further k-points) and 15 s (bands at 6 k-points) on 4 vCPUs (Intel Xeon).", "Together these used 4.6 vCPU-minutes."]}}